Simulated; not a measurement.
{"formula": "Ta4MnFe3", "space_group": "P4/mmm", "property": "orbital make-up of the electronic states", "method": {"name": "r²SCAN, with Löwdin's projections of the states", "program": "our DFT code", "known_error": "In our tests on 61 crystals, our DFT code and VASP agreed within 0.05 eV on a centre and 1 point on a share nine times in ten, but another choice of orbitals often changes a share by 10 to 60% of itself, and typically moves a centre by 0.1 eV, or by 0.3 for an early metal's d and 0.7 for a metal's p."}, "notes": ["Our DFT code projects the states on free atoms' orbitals, made orthogonal by Löwdin's method, and our own script averages over energy, so counts and shares are approximate.", "A shell's centre is the mean energy of the middle 80% of its filled states, over all its element's atoms, and its marks are the means around their 10% and 90% points. Its count includes its share of the bonds, so a formally empty shell has one too.", "Energies are from the Fermi level, and states are counted down to −12 eV, or −17 for Ta 5d. A shell may have gaps between its marks, so its centre is a mean and needn't be a level. Weight in a distant band can pull a mark far out, and the centre too.", "Densities of states are of both spins, and are converged to about 5%, except beside narrow peaks and in dips. Those at the Fermi level are averaged over about 0.1 eV, so beside a steep edge they take in its tail.", "The rest of the states lies in shells that aren't named, such as most elements' outer s, or in no orbital, as between the atoms. Most metals' empty p shells aren't projected on, so their neighbours' counts and shares take in part of that weight.", "These states are calculated without spin–orbit coupling, which would split Ta 5d.", "The remaining notes are on the crystal's structure and ground state.", "r²SCAN puts the magnetic metals Cr, Fe and Co too low in energy beside many of their compounds, so one that has been made can seem unstable, most of all where that element is among its competing phases.", "r²SCAN can give a metal moments that are too large, or that the real one lacks, and can choose the wrong order."], "structure": {"cell": {"a": 3.054, "c": 12.262}, "sites": [["Ta", "2g", 0, 0, 0.1238], ["Ta", "2g", 0, 0, 0.3743], ["Mn", "1c", 0.5, 0.5, 0], ["Fe", "1d", 0.5, 0.5, 0.5], ["Fe", "2h", 0.5, 0.5, 0.2479]], "relaxed_in": "r²SCAN", "starting_structure": "a calculated one from the Alexandria database"}, "values": {"filled_shells": {"Ta 5d": {"electrons_per_atom": 4.0, "centre_eV": -2.84, "lower_mark_eV": -4.8, "upper_mark_eV": -0.9}, "Mn 3d": {"electrons_per_atom": 6.0, "centre_eV": -1.98, "lower_mark_eV": -3.8, "upper_mark_eV": -0.9}, "Fe 3d": {"electrons_per_atom": 6.8, "centre_eV": -2.19, "lower_mark_eV": -4.0, "upper_mark_eV": -0.8}}, "states_at_the_fermi_level_per_eV_per_atom": 0.53, "mean_states_per_eV_per_atom_in_ranges_from_the_fermi_level": {"−1.5 to 0 eV": 1.01, "−0.3 to 0 eV": 0.5, "0 to 0.3 eV": 0.57, "0 to 1.5 eV": 0.82}, "shares_at_the_fermi_level_percent": {"Ta 5d": 45, "Fe 3d": 31, "Mn 3d": 7, "the rest": 16}, "states_at_the_fermi_level_per_eV_per_atom_of_its_element": {"Ta 5d": 0.48, "Mn 3d": 0.32, "Fe 3d": 0.43}}, "ground_state": {"method": "r²SCAN", "program": "our DFT code", "energy_above_hull_meV_per_atom": 35, "magnetic_order": "ferromagnetic"}, "notes_on_the_results": {"notes": ["Within 1.5 eV of the Fermi level the density of states, per eV and atom and averaged over about 0.1 eV, is highest (1.59) at −1.30 eV. Within 1.5 eV of the Fermi level it is lowest (0.48) at −0.15 eV."]}, "run_times": {"this_property": ["Our DFT code, r²SCAN single point with density of states (8 atoms, 432 k-points, 2,646-point k-mesh for the density of states, spin-polarised): 20 s on 16 vCPUs (AMD EPYC)."]}}